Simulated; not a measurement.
{"formula": "Mg2Cu", "space_group": "Fddd", "property": "relaxed structure and ground state", "method": {"name": "RPBE", "program": "dft", "in_general": "The crystal is relaxed with density functional theory in a plane-wave PAW code, using RPBE, a GGA functional, with spin. DFT starts from a learned potential's guess (PET-MAD or PET-OMat) where that lies near the starting structure, and from the starting structure too where the guess goes far. A few collinear magnetic orders are tried wherever a moment survives, and the relaxation keeps the starting symmetry unless such an order lowers it. All this is at 0 K, for perfectly ordered crystals, without zero-point energy, spin–orbit coupling, a Hubbard U or long-range dispersion forces."}, "structure": {"origin_choice": 2, "cell": {"a": 5.341, "b": 9.158, "c": 18.545}, "sites": [["Mg", "16f", 0.125, 0.2911, 0.125], ["Mg", "16g", 0.125, 0.125, 0.5413], ["Cu", "16g", 0.125, 0.125, 0.2515]], "relaxed_in": "RPBE", "starting_structure": "a measured one from the Crystallography Open Database", "before_relaxation": {"space_group": "Fddd", "origin_choice": 2, "cell": {"a": 5.284, "b": 9.07, "c": 18.25}, "sites": [["Mg", "16f", 0.125, 0.286, 0.125], ["Mg", "16g", 0.125, 0.125, 0.536], ["Cu", "16g", 0.125, 0.125, 0.253]]}}, "values": {"volume_Å3_per_atom": 18.9, "density_g_per_cm3": 3.29, "formation_energy_eV_per_atom": -0.114, "band_gap_eV": 0.0, "magnetic_order": "none"}, "measured": ["Measured at an unlisted temperature: a = 5.284 Å, b = 9.070 Å and c = 18.250 Å (Zeitschrift für Metallkunde 42, 321, 1951; COD 1525235). The relaxed volume is 3.7% larger. In the measured cell, the relaxed fractional coordinates put every atom within 0.10 Å of its measured place."], "notes_on_the_results": {"notes": ["Relaxed Mg₂Cu: space group Fddd, 12 atoms in the primitive cell, 18.90 Å³ per atom, 3.29 g/cm³", "Neighbours: Mg1 has 4 Cu (2 at 2.76 and 2 at 2.80 Å) and 11 Mg at 3.04 to 3.45 Å. Mg2 has 4 Cu (2 at 2.75 and 2 at 2.79 Å) and 11 Mg at 3.06 to 3.45 Å. Cu has 2 Cu at 2.65 Å and 8 Mg at 2.75 to 2.80 Å.", "Formation energy: −0.114 eV per atom, from hcp Mg (space group P6_3/mmc) and fcc Cu (space group Fm-3m).", "Magnetism: no moments. No lower state came from starting with parallel spins.", "Band gap (RPBE): none, so it is a metal. The density of states at the Fermi level, averaged over about 0.1 eV, is 0.30 per eV per atom."]}, "run_times": {"this_calculation": ["RPBE single point, 5 runs (12 atoms): from 10 s (189 k-points, light settings) to 23 s (48 k-points, spin-polarised) on 4 vCPUs, summing to 88 s.", "RPBE relaxation, 2 runs (12 atoms): 6 s (192 k-points, 6 steps) and 6 s (384 k-points, 4 steps) on 16 vCPUs (AMD EPYC).", "RPBE single point with band energies (12 atoms, 240 k-points, bands at 200 k-points): 9 s on 16 vCPUs (AMD EPYC).", "Together these used 11 vCPU-minutes."]}}